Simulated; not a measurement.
{"formula": "Sm2SCl4", "space_group": "C2/c", "property": "elastic stiffness", "method": {"name": "r²SCAN, from the stresses under strains of about 1% with the atoms relaxed, at 0 K", "program": "our DFT code", "known_error": "In our tests of r²SCAN on semiconductors and insulators without moments, the bulk modulus was typically 6% from the measured one (167 crystals), and the shear modulus 4%, mostly too high (57)."}, "notes": ["The constants are the independent ones, in Voigt's notation, with x along a and y in the plane of a and b.", "The first three moduli are a polycrystal's, as Hill's means of Reuss's and Voigt's bounds, and they give the sound speeds and the Debye temperature. The hydrostatic bulk modulus is a single crystal's, in the limit of zero pressure. The minimum conductivity is Cahill's estimate of what vibrations alone would carry in the same solid fully disordered, at high temperature, and isn't the crystal's.", "An elastically stable crystal can still have unstable vibrations.", "With 4f held in the core, any softening from those electrons' order or their response to a strain is left out. In our tests on 19 such crystals of trivalent lanthanides, eight of them elements, the bulk modulus was typically 4% from the measured one.", "The remaining notes are on the crystal's structure and ground state.", "Sm is calculated as trivalent, with its 4f electrons held in the core, so their moment and levels are left out. Its PAW file is pslibrary's, regenerated with an added f projector that was set by agreement with VASP.", "Sm's empty 4f level may really lie below the conduction band, and narrow the gap.", "The gap in r²SCAN is usually too narrow, unless a real 4f level lies inside it."], "structure": {"cell": {"a": 15.259, "b": 6.429, "c": 7.032, "beta": 98.06}, "sites": [["Sm", "8f", 0.1073, 0.2072, 0.0778], ["S", "4e", 0, 0.9347, 0.25], ["Cl", "8f", 0.0885, 0.3952, 0.4245], ["Cl", "8f", 0.2202, 0.0804, 0.8198]], "relaxed_in": "r²SCAN", "starting_structure": "a measured one from the Crystallography Open Database"}, "values": {"bulk_modulus_GPa": 53.4, "shear_modulus_GPa": 23.3, "young_modulus_GPa": 61.0, "poisson_ratio": 0.31, "elastically_stable": true, "elastic_constants_GPa": {"C11": 71.1, "C12": 35.4, "C13": 42.8, "C22": 75.2, "C23": 46.0, "C33": 92.8, "C44": 38.8, "C55": 27.9, "C66": 18.2, "C15": 1.4, "C25": 0.6, "C35": -5.6, "C46": 5.6}, "density_g_per_cm3": 4.61, "hydrostatic_bulk_modulus_GPa": 52.5, "bulk_modulus_bounds_GPa": [52.5, 54.2], "shear_modulus_bounds_GPa": [21.9, 24.6], "universal_anisotropy_index": 0.66, "bulk_over_shear_modulus": 2.29, "young_moduli_along_x_y_z_GPa": [47.2, 48.3, 55.0], "linear_compressibilities_along_x_y_z_per_TPa": [8.46, 7.33, 3.24], "longitudinal_sound_speed_km_per_s": 4.28, "transverse_sound_speed_km_per_s": 2.25, "mean_sound_speed_km_per_s": 2.51, "debye_temperature_K": 258, "minimum_lattice_thermal_conductivity_W_per_m_K": 0.58}, "ground_state": {"method": "r²SCAN", "program": "our DFT code", "energy_above_hull_meV_per_atom": 2, "magnetic_order_without_4f_moments": "none"}, "run_times": {"this_property": ["Our DFT code, r²SCAN relaxation in a fixed cell for the elastic constants, 9 runs (14 atoms, 50 k-points): from 9 s (3 steps) to 21 s (5 steps) on 16 vCPUs (AMD EPYC), summing to 2.2 min."]}}